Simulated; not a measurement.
{"formula": "C9H6N2OS2", "space_group": "P-1", "property": "refractive index and optical absorption", "method": {"name": "r²SCAN+rVV10 by independent particles, moved to HSE06's gap, without excitons, local fields, phonons or spin–orbit coupling", "program": "dft", "known_error": "In our tests on three crystals of molecules or rare-gas atoms the refractive index was 6 to 9% too high, partly because their relaxed cells are denser than the measured ones."}, "notes": ["Local fields, which are strong in a molecule or a molecular ion, would lower the index most along its bonds, and can halve the birefringence, though they hardly changed a carbonate's.", "The onsets rest on HSE06's gap, which is too narrow in such crystals, and leave out excitons, which lower a real edge and so take back much of that error, or reverse it. In our two tests, that gap lay 0.3 and 0.4 eV above the measured edge of absorption.", "Coordinates of k are in the reciprocal axes of the conventional cell."], "caution": "The crystal's structure or ground state is in some doubt; see the notes after the results.", "structure": {"cell": {"a": 3.769, "b": 10.9, "c": 11.142, "alpha": 77.62, "beta": 88.92, "gamma": 83.59}, "sites": [["C", "2i", 0.0069, 0.3952, 0.2771], ["C", "2i", 0.0204, 0.1816, 0.3908], ["C", "2i", 0.0193, 0.6126, 0.1547], ["C", "2i", 0.1058, 0.266, 0.2853], ["C", "2i", 0.1004, 0.4865, 0.1707], ["C", "2i", 0.1422, 0.7006, 0.0467], ["C", "2i", 0.1592, 0.7718, 0.5156], ["C", "2i", 0.1721, 0.1588, 0.8468], ["C", "2i", 0.2493, 0.6416, 0.5319], ["H", "2i", 0.0839, 0.8963, 0.9834], ["H", "2i", 0.0951, 0.081, 0.3994], ["H", "2i", 0.2303, 0.8339, 0.4309], ["H", "2i", 0.2506, 0.2349, 0.2103], ["H", "2i", 0.2566, 0.4526, 0.0992], ["H", "2i", 0.3902, 0.6021, 0.4606], ["O", "2i", 0.3327, 0.6749, 0.964], ["N", "2i", 0.014, 0.8236, 0.0521], ["N", "2i", 0.1707, 0.5596, 0.6326], ["S", "2i", 0.219, 0.3037, 0.747], ["S", "2i", 0.3327, 0.0215, 0.8165]], "relaxed_in": "r²SCAN+rVV10", "starting_structure": "a measured one from the Crystallography Open Database"}, "values": {"refractive_index_at_long_wavelengths": 2.09, "electronic_permittivity": 4.39, "refractive_index_at_589_nm": 2.38, "refractive_index_at_589_nm_by_polarisation": {"at 30° from a": 1.63, "at 32° from c": 2.2, "nearly perpendicular to the ac plane": 3.08}, "birefringence_at_long_wavelengths": 0.917, "birefringence_at_589_nm": 1.452, "abbe_number": null, "onset_of_direct_absorption_at_1_per_μm_eV": 2.63, "onset_above_band_gap_eV": 0.09, "onset_of_direct_absorption_at_10_per_μm_eV": 2.66, "direct_absorption_at_589_nm_per_μm": 0, "efficiency_of_an_ideal_solar_cell_0.5_μm_thick_by_direct_absorption_percent": 9.6}, "ground_state": {"method": "r²SCAN+rVV10", "program": "dft", "energy_above_hull_meV_per_atom": 231, "magnetic_order": "none"}, "notes_on_the_results": {"notes": ["Every transition is moved up by 0.62 eV, which makes the least direct gap 2.63 eV, as in HSE06. The band gap in HSE06 is 2.55 eV, and without phonons nothing is absorbed between the two.", "The transition across r²SCAN+rVV10's least direct gap, at the zone-boundary point k = (0.5, 0.5, 0.5), is allowed: its Kane energy 2|p|²/m is 1.26 eV, as a mean over polarisations.", "Some polarisation reaches 1 per μm at 2.63 eV, and at 2.82 eV all of them do, a spread of 0.19 eV. The first polarisation lies at 27° from b and the last at 41° from c, 87° apart.", "Up to 10 eV, the mean ε₂, smoothed by 0.1 eV, has 5 peaks, of which the lowest in energy and the most prominent are 7.5 at 2.9 eV, 2.9 at 4.0 eV, 2.5 at 5.9 eV and 4.0 at 6.6 eV.", "The mean index rises by 0.6194 from 656 to 486 nm, for an Abbe number of 2.2, which doesn't count, since the crystal absorbs at or near those wavelengths.", "Sunlight (AM1.5G) offers 5.7 mA/cm² above the band gap of 2.55 eV, of which a film 500 nm thick on a mirror, with no reflection at its front, absorbs 4.6 by direct transitions. With only the radiative loss of a perfect absorber with that gap, a film's efficiency would be 9.6%.", "The remaining notes are on the crystal's structure and ground state.", "Its volume ends 6% smaller than in the measured structure from which it began. The calculation leaves out thermal and zero-point expansion.", "In our tests on crystals of molecules, so narrow a gap in r²SCAN+rVV10 was typically 25 to 40% narrower than HSE06's, which may itself be too narrow."]}, "run_times": {"this_property": ["HSE06 single point with band energies (40 atoms, 24 k-points, bands at 7 k-points): 27 s on 32 vCPUs (AMD EPYC).", "r²SCAN+rVV10 single point with independent-particle optics (40 atoms, 40 k-points, 20-point k-mesh for the optics, 174 bands, k·p interpolation between the k-points): 35 s on 16 vCPUs (AMD EPYC).", "r²SCAN+rVV10 single point with independent-particle optics (40 atoms, 40 k-points, 1 k-point for the optics, 54 empty bands): 18 s on 16 vCPUs (AMD EPYC).", "Together these used 29 vCPU-minutes."]}}